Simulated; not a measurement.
{"formula": "Cu2ZnGeSe4", "space_group": "I-4", "property": "lattice thermal conductivity", "of": {"temperature_K": 300}, "method": {"name": "the phonons' Boltzmann equation with three-phonon, four-phonon and isotope scattering, and wave-like tunnelling between branches, on forces from r²SCAN", "program": "The DFT code, phono3py 4.13 and FourPhonon 1.3, with our own scripts for the force constants", "known_error": "In our test of r²SCAN near 300 K on 44 crystals that are bonded in three dimensions, it lay typically 13% above single crystals' measured values and 50% above polycrystals', and one in ten was off by a factor of 2."}, "notes": ["The crystal is taken as perfectly ordered, and any mixing of its elements on one kind of site, as in a solid solution, would usually lower the conductivity, and greatly if their masses differ widely.", "The conductivity is a mean over directions, for the perfect lattice as it is at 0 K, whether or not that survives to this temperature.", "The force constants were fitted to the forces in 178 randomly displaced supercells, with Born charges found by perturbation theory with r²SCAN.", "The strongest bonds set the cubic forces' share, which says little of a loosely held atom.", "The carriers' medians are weighted by the heat that each mode carries, and that of the free path needn't be the product of the other two. These medians follow whichever modes still carry the heat, so more scattering can raise them.", "Branches are counted from the lowest at each wavevector.", "The phonons' mesh has 1,210 wavevectors, and a listed mode's share of the heat is that of all its equivalent wavevectors together. The modes nearest Γ also stand for the longer waves that the mesh misses, so their shares, and those of the lowest frequencies, depend on the mesh.", "Tunnelling between branches is in the conductivity, and is left out of the shares of the heat and of the medians.", "An element's sites are numbered in the order in which the structure lists them.", "Wavevectors q are in the reciprocal axes of the conventional cell.", "The remaining notes are on the crystal's structure and ground state.", "r²SCAN puts Cu's and Ag's filled d levels too high, so such a compound's gap is typically 0.6 to 1.1 eV too narrow, and can close."], "structure": {"cell": {"a": 5.599, "c": 11.109}, "sites": [["Cu", "2a", 0, 0, 0], ["Cu", "2c", 0, 0.5, 0.25], ["Zn", "2b", 0, 0, 0.5], ["Ge", "2d", 0, 0.5, 0.75], ["Se", "8g", 0.2462, 0.2452, 0.1256]], "relaxed_in": "r²SCAN", "starting_structure": "a calculated one from the Open Quantum Materials Database"}, "values": {"conductivity_W_per_m_K": 6.4, "conductivity_by_axis_W_per_m_K": {"a": 6.4, "b": 6.4, "c": 6.5}, "isotopically_pure_conductivity_W_per_m_K": 6.5, "conductivity_in_100_nm_grains_W_per_m_K": 2.7, "conductivity_by_axis_within_one_100_nm_grain_W_per_m_K": {"a": 2.8, "b": 2.8, "c": 2.6}, "frequency_below_which_heat_is_carried_in_100_nm_grains_cm-1": {"50%": 47, "90%": 101}, "percent_of_heat_by_the_lowest_three_branches_in_100_nm_grains": 73, "lattice_thermal_diffusivity_mm2_per_s": 3.6, "isochoric_heat_capacity_MJ_per_m3_K": 1.81, "heat_carriers": {"median_free_path_nm": 170, "median_speed_km_per_s": 2.4, "median_lifetime_ps": 54, "percent_of_heat_capacity_that_carries_half_the_heat": 0.33}, "frequency_below_which_heat_is_carried_cm-1": {"50%": 30, "90%": 72}, "percent_of_heat_by_frequency_cm-1": {"0 to 20": 19, "20 to 30": 31, "30 to 40": 16, "40 to 50": 12, "50 to 60": 8, "60 to 70": 3, "70 to 80": 3, "80 to 90": 2, "90 to 100": 1, "over 100": 4}, "percent_of_heat_by_branch": {"1": 33, "2": 29, "3": 26, "4": 1, "5": 2, "6": 2, "7 to 24": 7}, "modes_that_carry_the_most_heat": [{"branch": 3, "at": "q = (1/11, 0, 0)", "equivalent_wavevectors": 4, "frequency_cm-1": 22, "speed_km_per_s": 4.1, "lifetime_ps": 230, "percent_of_heat": 8.6}, {"branch": 2, "at": "q = (1/11, 0, 0)", "equivalent_wavevectors": 4, "frequency_cm-1": 15, "speed_km_per_s": 2.6, "lifetime_ps": 280, "percent_of_heat": 4.2}, {"branch": 3, "at": "q = (1/11, 0, 1/5)", "equivalent_wavevectors": 8, "frequency_cm-1": 36, "speed_km_per_s": 4.3, "lifetime_ps": 53, "percent_of_heat": 4.0}, {"branch": 3, "at": "q = (0, 0, 1/5)", "equivalent_wavevectors": 2, "frequency_cm-1": 25, "speed_km_per_s": 4.1, "lifetime_ps": 190, "percent_of_heat": 4.0}, {"branch": 2, "at": "q = (1/11, 0, 1/5)", "equivalent_wavevectors": 8, "frequency_cm-1": 22, "speed_km_per_s": 2.6, "lifetime_ps": 140, "percent_of_heat": 3.8}, {"branch": 1, "at": "q = (1/11, 0, 0)", "equivalent_wavevectors": 4, "frequency_cm-1": 14, "speed_km_per_s": 2.6, "lifetime_ps": 230, "percent_of_heat": 3.4}, {"branch": 1, "at": "q = (1/11, 0, 1/5)", "equivalent_wavevectors": 8, "frequency_cm-1": 15, "speed_km_per_s": 1.8, "lifetime_ps": 240, "percent_of_heat": 3.1}, {"branch": 2, "at": "q = (1/11, 1/11, 1/5)", "equivalent_wavevectors": 8, "frequency_cm-1": 20, "speed_km_per_s": 2.0, "lifetime_ps": 190, "percent_of_heat": 2.6}], "heat_capacity_weighted_anharmonic_linewidth_percent_of_frequency": 2.2, "cubic_forces_at_classical_thermal_displacements_percent_of_harmonic": 22, "four_phonon_percent_of_heat_carrying_phonons_scattering": 14, "tunnelling_percent_of_conductivity": 2}, "measured": ["Measured on Cu2ZnGeSe4 (phase not stated): thermal conductivity 3.21 W/(m K) (300 K)."], "ground_state": {"method": "r²SCAN", "program": "dft", "energy_above_hull_meV_per_atom": 3, "magnetic_order": "none"}, "notes_on_the_results": {"notes": ["The conductivity would be 16% higher without four-phonon scattering, and 1% lower in the relaxation-time approximation.", "Our own correction for the longest sound waves, which phono3py's mesh samples poorly, gives 18% of the conductivity.", "The grains' walls are taken to scatter every phonon. The conductivity in grains includes 0.13 W/(m K) of tunnelling, which was calculated again with the walls' scattering added to the modes' widths. The values by axis within one grain include tunnelling.", "By the fitted force constants, the lowest optical mode at Γ is 63 cm⁻¹, moving the atoms mostly perpendicular to c, with 50% of its kinetic energy on Cu (29% on Cu2 and 21% on Cu1), 38% on Se and 10% on Zn; and the lowest mode of the waves that double the cell, at q = (1/2, 1/2, 0), is 51 cm⁻¹, moving the atoms mostly perpendicular to c, with 46% of its kinetic energy on Se, 39% on Cu (34% on Cu1) and 14% on Zn. A mode can be low because its atoms are heavy, so these shares needn't show which atom is held most loosely.", "A separate calculation of its harmonic spectrum, by frozen waves, found no imaginary mode at its own wavevectors."]}, "run_times": {"this_property": ["Drawing of randomly displaced supercells: 2 s on 4 vCPUs (AMD EPYC).", "r²SCAN single point, 182 runs: from 17 s (24 atoms, 32 k-points) to 91 s (40 atoms, 60 k-points) on 16 vCPUs (AMD EPYC), summing to 1.8 h.", "r²SCAN DFPT permittivity and Born charges with their ground state (8 atoms, 245 k-points, further k-points of its own for the field's response): 51 s on 16 vCPUs (AMD EPYC).", "phono3py and FourPhonon, phonon Boltzmann transport with three-phonon scattering and randomly sampled four-phonon processes, after a fit of force constants to given forces (8 atoms, 1,210 three-phonon q-points): 6.8 min on 16 vCPUs (AMD EPYC).", "Together these used 30 vCPU-hours."]}}